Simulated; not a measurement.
{"material": "amorphous Si₅₀Al₂₄B₁₇Mg₉ oxide", "family": "silicate glasses and oxynitrides", "design": {"base": "Si", "second": "Al", "second_percent": 24, "third": "B", "third_percent": 17, "fourth": "Mg", "fourth_percent": 9, "nitrogen": 0}, "nominal_atomic_percent": {"Al": 8.87, "B": 6.28, "Mg": 3.33, "O": 63.03, "Si": 18.48}, "method": "One cell of this glass, which learned potentials quenched from the melt and DFT then relaxed. One cell's values scatter about the glass's. Springs kept the hot anions from pairing. So fast a quench leaves more disorder than a real glass has, and the composition may really crystallise or unmix. VASP then calculated the cells in r²SCAN+rVV10 at one k-point, without spin. A cell counts as relaxed if no force is over 0.15 eV/Å. A learned potential proposes how the ions follow a strain or a field, and directions in which it slides are pinned. That can leave one cell's modulus a fifth too high. The moduli are Voigt's averages, an upper bound. Neighbours are counted within 1.32 times the cation's usual distance to its three nearest anions, and their means are over the cations. The mean bond length averages each kind of bond's median. The formation energy is from the elements' crystals and molecules, whose runs had their own cutoff and k-meshes, with no correction. The electrons' responses are plain r²SCAN's. The spectrum is of independent electrons on a finer mesh, with the empty bands raised by HSE06's shift. Tauc's line is fitted where α is 30,000 to 200,000 per cm, and no gap is given where it ends well below the cells' lowest transitions. The index is at 633 nm, from ε∞ in a finite field, with that spectrum's dispersion.", "check_against_measurements": {"summary": "Against measurements on dense films and bulk glasses of oxides and oxynitrides, this method's mean error, and its root-mean-square error in a change, were: density 1% low and 5% (45 cases); Young's modulus 18% low and 21% (29 cases); index 1% high and 3% (34 cases); dielectric constant κ 3% low and 37% (76 cases); Tauc gap 13% low and 23% (31 cases, and 1 with no value). Over amorphous materials of all sorts, they were 1% high and 2% for 50 bond lengths, and 1% high and 13% for 53 coordination numbers. No formation energy or thermal conductivity was compared.", "properties": {"density": {"bar": "met", "least_change_taken_as_resolved": "12%"}, "Young's modulus": {"bar": "missed, with an error in a change of 21% (23% among films), against a bar of 11% and 64% for predicting no change", "least_change_taken_as_resolved": "26%"}, "refractive index": {"bar": "missed, with an error in a change of 4.1% among films, against a bar of 3.5% and 19% for predicting no change", "least_change_taken_as_resolved": "7%"}, "dielectric constant κ": {"bar": "missed, with an error in a change of 37% (45% among films), against a bar of 15% and 90% for predicting no change", "least_change_taken_as_resolved": "57%"}, "Tauc gap": {"bar": "missed, with an error in a change of 23%, against a bar of 9% and 39% for predicting no change", "least_change_taken_as_resolved": "26%"}, "mean bond length": {"bar": "missed, with an error in a change of 2.7% among films, against a bar of 2% and 22% for predicting no change", "least_change_taken_as_resolved": "4%"}, "mean coordination number": {"bar": "missed, with an error in a change of 13% (15% among films), against a bar of 10% and 69% for predicting no change", "least_change_taken_as_resolved": "17%"}}}, "atoms_in_the_cell": {"Al": 8, "B": 6, "Mg": 4, "O": 61, "Si": 18}, "density_g_per_cm3": 2.524, "youngs_modulus_gpa": 74.129, "mean_coordination": 4.083, "mean_bond_length_angstrom": 1.686, "formation_energy_ev_per_atom": -2.909, "static_dielectric_constant": 6.006, "refractive_index": 1.549, "tauc_gap_ev": 6.429, "bulk_modulus_gpa": 51.095, "shear_modulus_gpa": 29.458, "electronic_dielectric_constant": 2.369, "hse06_gap_between_levels_at_gamma_ev": 5.516, "failures": [], "structure_from_the_learned_potential": {"cubic_cell_side_angstrom": 10.721, "positions_angstrom": {"Al": [[6.994, 7.109, 8.957], [9.821, 3.349, 4.054], [9.212, 7.685, 6.279], [7.496, 0.823, 5.012], [8.929, 9.081, 1.846], [5.75, 2.077, 3.691], [2.392, 10.303, 7.232], [9.939, 0.189, 5.817]], "B": [[1.609, 2.26, 0.825], [0.926, 6.165, 5.519], [4.524, 8.808, 9.457], [9.372, 5.138, 0.082], [5.444, 9.452, 7.789], [7.636, 7.329, 3.968]], "Mg": [[5.391, 5.31, 10.4], [2.953, 6.718, 0.569], [4.184, 3.586, 1.075], [1.706, 5.023, 9.597]], "O": [[4.92, 9.164, 0.006], [8.396, 7.769, 8.045], [10.631, 2.087, 5.019], [8.523, 1.145, 6.621], [1.956, 5.728, 2.194], [4.357, 2.15, 2.584], [5.967, 3.966, 3.753], [5.027, 5.304, 1.698], [6.653, 6.383, 3.619], [6.451, 7.005, 10.659], [6.474, 2.376, 5.44], [3.407, 4.913, 10.515], [7.657, 9.165, 0.591], [2.185, 5.888, 7.939], [6.031, 5.674, 8.507], [1.557, 3.494, 8.249], [8.531, 10.522, 8.838], [3.656, 7.679, 9.382], [8.289, 7.997, 3.03], [2.416, 1.197, 1.082], [9.321, 0.037, 1.994], [1.94, 0.754, 8.472], [3.17, 7.767, 2.478], [2.368, 2.661, 6.024], [10.531, 6.616, 6.097], [0.941, 2.41, 10.391], [4.481, 8.791, 4.524], [5.962, 8.505, 8.623], [9.607, 2.619, 2.493], [0.081, 4.664, 3.493], [3.564, 0.078, 6.019], [7.868, 7.451, 5.3], [10.215, 1.809, 8.374], [5.929, 9.783, 6.582], [5.863, 3.397, 10.644], [4.336, 6.885, 6.945], [1.624, 6.949, 4.585], [8.34, 4.297, 10.56], [8.788, 10.469, 4.632], [1.239, 6.788, 10.404], [2.138, 1.263, 3.767], [10.339, 8.202, 1.277], [3.99, 4.284, 7.107], [10.397, 8.697, 9.435], [9.816, 9.331, 6.864], [4.009, 5.791, 4.005], [5.727, 0.352, 4.433], [5.68, 8.416, 2.221], [7.644, 2.349, 8.901], [1.034, 0.228, 6.017], [4.283, 9.852, 8.422], [9.351, 6.393, 10.25], [1.477, 4.928, 5.776], [10.534, 4.767, 0.756], [7.395, 1.581, 3.229], [2.212, 8.562, 7.324], [6.271, 5.049, 6.098], [8.478, 4.021, 4.93], [3.775, 10.303, 2.509], [7.856, 1.801, 0.69], [1.708, 3.294, 1.727]], "Si": [[3.136, 1.037, 2.538], [2.994, 7.276, 7.853], [0.756, 4.597, 2.073], [1.472, 1.625, 5.201], [6.928, 3.924, 5.176], [4.836, 10.12, 5.396], [10.565, 7.539, 10.585], [1.038, 2.002, 8.808], [8.676, 1.323, 8.23], [7.383, 2.955, 10.414], [6.248, 8.466, 0.696], [8.605, 1.439, 2.086], [2.357, 4.127, 6.884], [4.318, 8.862, 2.92], [5.111, 5.46, 7.147], [2.66, 6.515, 3.454], [5.43, 5.473, 3.218], [9.276, 9.159, 8.413]]}}, "structure_relaxed_by_dft": {"cubic_cell_side_angstrom": 10.695, "positions_angstrom": {"Al": [[7.0, 7.08, 8.95], [9.809, 3.342, 4.066], [9.179, 7.683, 6.266], [7.481, 0.805, 4.978], [8.942, 9.056, 1.857], [5.737, 2.062, 3.66], [2.408, 10.281, 7.236], [9.927, 0.194, 5.793]], "B": [[1.564, 2.255, 0.829], [0.916, 6.16, 5.497], [4.519, 8.784, 9.441], [9.32, 5.151, 0.088], [5.45, 9.428, 7.774], [7.616, 7.314, 3.962]], "Mg": [[5.38, 5.287, 10.378], [2.948, 6.7, 0.559], [4.158, 3.571, 1.059], [1.699, 4.996, 9.571]], "O": [[4.926, 9.149, 0.012], [8.386, 7.75, 8.026], [10.605, 2.07, 5.025], [8.485, 1.137, 6.584], [1.945, 5.72, 2.18], [4.336, 2.14, 2.566], [5.961, 3.945, 3.727], [5.002, 5.293, 1.688], [6.633, 6.368, 3.604], [6.435, 6.986, 10.646], [6.454, 2.351, 5.412], [3.395, 4.892, 10.479], [7.675, 9.139, 0.591], [2.18, 5.859, 7.914], [6.032, 5.652, 8.491], [1.54, 3.482, 8.232], [8.475, 10.504, 8.808], [3.654, 7.648, 9.367], [8.296, 7.959, 3.024], [2.369, 1.188, 1.09], [9.335, 0.04, 1.972], [1.946, 0.751, 8.472], [3.191, 7.733, 2.461], [2.369, 2.663, 6.015], [10.491, 6.614, 6.068], [0.895, 2.402, 10.369], [4.467, 8.761, 4.524], [5.963, 8.473, 8.605], [9.598, 2.622, 2.499], [0.081, 4.666, 3.513], [3.566, 0.088, 6.014], [7.819, 7.453, 5.301], [10.185, 1.784, 8.326], [5.933, 9.764, 6.566], [5.841, 3.373, 10.633], [4.33, 6.866, 6.926], [1.623, 6.95, 4.569], [8.283, 4.32, 10.521], [8.785, 10.435, 4.599], [1.234, 6.762, 10.357], [2.124, 1.249, 3.767], [10.35, 8.176, 1.296], [3.987, 4.262, 7.113], [10.372, 8.707, 9.428], [9.791, 9.324, 6.849], [3.997, 5.761, 4.007], [5.714, 0.338, 4.398], [5.697, 8.428, 2.233], [7.62, 2.373, 8.853], [1.042, 0.22, 6.026], [4.279, 9.827, 8.401], [9.308, 6.412, 10.232], [1.473, 4.924, 5.76], [10.464, 4.78, 0.784], [7.381, 1.564, 3.192], [2.208, 8.541, 7.319], [6.247, 5.028, 6.071], [8.46, 4.002, 4.931], [3.751, 10.269, 2.498], [7.885, 1.802, 0.656], [1.677, 3.298, 1.722]], "Si": [[3.114, 1.028, 2.533], [2.988, 7.251, 7.839], [0.731, 4.602, 2.079], [1.479, 1.614, 5.208], [6.908, 3.9, 5.159], [4.832, 10.096, 5.382], [10.547, 7.533, 10.564], [1.023, 1.994, 8.788], [8.637, 1.324, 8.19], [7.362, 2.954, 10.375], [6.257, 8.452, 0.705], [8.608, 1.438, 2.067], [2.349, 4.132, 6.878], [4.318, 8.841, 2.918], [5.106, 5.439, 7.136], [2.657, 6.496, 3.442], [5.415, 5.453, 3.208], [9.25, 9.15, 8.398]]}}, "run_times": ["melt and quench on the learned potential PET-MAD-S 1.6 (with VASP's single points, to correct its pressure), 6 runs (97 to 103 atoms): 3,568 to 6,726 s each on 4 vCPUs (AMD EPYC, Intel Xeon).", "r²SCAN+rVV10 relaxation in VASP, 6 runs (97 to 103 atoms): 281 to 824 s each on 16 vCPUs (AMD EPYC).", "r²SCAN response to a field in VASP, 4 runs (97 to 103 atoms): 1,480 to 1,674 s each on 16 vCPUs (AMD EPYC, Intel Xeon).", "r²SCAN response to a field in VASP (again, by damped steps, as the Born charges had missed their sum rule) (103 atoms): 1,852 s on 16 vCPUs (AMD EPYC).", "r²SCAN+rVV10 force constants in VASP, 4 runs (97 to 103 atoms): 469 to 859 s each on 16 vCPUs (AMD EPYC, Intel Xeon).", "r²SCAN+rVV10 elastic constants in VASP, 5 runs (97 to 103 atoms): 669 to 1,261 s each on 16 vCPUs (AMD EPYC, Intel Xeon).", "HSE06 levels in VASP, 4 runs (97 to 103 atoms): 132 to 169 s each on 16 vCPUs (AMD EPYC, Intel Xeon).", "r²SCAN optical spectrum in VASP, 4 runs (97 to 103 atoms): 477 to 687 s each on 16 vCPUs (AMD EPYC, Intel Xeon).", "r²SCAN+rVV10 elastic constants in VASP, with no result: 811 s on 16 vCPUs (AMD EPYC)."]}